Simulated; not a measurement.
{"formula": "RuAgAs", "space_group": "P4/nmm", "property": "orbital make-up of the electronic states", "method": {"name": "r²SCAN, with Löwdin's projections of the states", "program": "our DFT code", "known_error": "In our tests on 61 crystals, our DFT code and VASP agreed within 0.05 eV on a centre and 1 point on a share nine times in ten, but another choice of orbitals often changes a share by 10 to 60% of itself, and typically moves a centre by 0.1 eV, or by 0.3 for an early metal's d and 0.7 for a metal's p."}, "notes": ["Our DFT code projects the states on free atoms' orbitals, made orthogonal by Löwdin's method, and our own script averages over energy, so counts and shares are approximate.", "A shell's centre is the mean energy of the middle 80% of its filled states, over all its element's atoms, and its marks are the means around their 10% and 90% points. Its count includes its share of the bonds, so a formally empty shell has one too.", "Energies are from the Fermi level, and states are counted down to −12 eV, or −17 for As 4s and As 4p. A shell may have gaps between its marks, so its centre is a mean and needn't be a level. Weight in a distant band can pull a mark far out, and the centre too.", "Densities of states are of both spins, and are converged to about 5%, except beside narrow peaks and in dips. Those at the Fermi level are averaged over about 0.1 eV, so beside a steep edge they take in its tail.", "The rest of the states lies in shells that aren't named, such as most elements' outer s, or in no orbital, as between the atoms. Most metals' empty p shells aren't projected on, so their neighbours' counts and shares take in part of that weight."], "values": {"filled_shells": {"Ru 4d": {"electrons_per_atom": 7.4, "centre_eV": -2.37, "lower_mark_eV": -5.4, "upper_mark_eV": -0.6}, "Ag 4d": {"electrons_per_atom": 9.8, "centre_eV": -4.67, "lower_mark_eV": -5.7, "upper_mark_eV": -3.1}, "As 4s": {"electrons_per_atom": 1.6, "centre_eV": -12.02, "lower_mark_eV": -12.6, "upper_mark_eV": -7.0}, "As 4p": {"electrons_per_atom": 3.5, "centre_eV": -4.45, "lower_mark_eV": -6.4, "upper_mark_eV": -1.6}}, "states_at_the_fermi_level_per_eV_per_atom": 0.21, "mean_states_per_eV_per_atom_in_ranges_from_the_fermi_level": {"−1.5 to 0 eV": 0.85, "−0.3 to 0 eV": 0.28, "0 to 0.3 eV": 0.15, "0 to 1.5 eV": 0.32}, "shares_at_the_fermi_level_percent": {"Ru 4d": 70, "As 4p": 16, "Ag 4d": 4, "As 4s": 1, "the rest": 9}, "states_at_the_fermi_level_per_eV_per_atom_of_its_element": {"Ru 4d": 0.45, "Ag 4d": 0.025, "As 4s": 0.007, "As 4p": 0.1}}, "structure": {"origin_choice": 2, "cell": {"a": 4.095, "c": 6.064}, "sites": [["Ru", "2a", 0.75, 0.25, 0], ["Ag", "2c", 0.25, 0.25, 0.3543], ["As", "2c", 0.25, 0.25, 0.7799]], "relaxed_in": "r²SCAN", "starting_structure": "a calculated one from the Alexandria database"}, "ground_state": {"method": "r²SCAN", "program": "our DFT code", "energy_above_hull_meV_per_atom": 83, "magnetic_order": "none"}, "notes_on_the_results": {"notes": ["Within 1.5 eV of the Fermi level the density of states, per eV and atom and averaged over about 0.1 eV, is highest (1.54) at −0.70 eV. It stays above half of that from −1.33 to −0.53 eV. Within 1.5 eV of the Fermi level it is lowest (0.14) at +0.25 eV."]}, "run_times": {"this_property": ["Our DFT code, r²SCAN single point with density of states (6 atoms, 486 k-points, 2,816-point k-mesh for the density of states): 37 s on 4 vCPUs (Intel Xeon)."]}}